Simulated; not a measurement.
{"formula": "K3VO3S", "space_group": "P2_1/m", "property": "point defect", "of": {"defect": "N on S's site"}, "method": {"name": "HSE06 supercell at one k-point, with the atoms held where r²SCAN left them after a search in PBEsol, and corrected for its size", "program": "VASP 6.6.1, with our DFT code for the band gap and the permittivities, and pydefect 0.10.1 for the correction"}, "notes": ["Charges from +1 to −1 were calculated, in a supercell of 64 atoms whose images lie 11.3 Å apart. There, at one mean-value k-point, away from Γ, VASP relaxed ten defect structures with PBEsol, and then, with r²SCAN, the best at each charge that the defect held. A relaxation stops, often at its first step in the second functional, once it is predicted to gain under 4 meV more in the first or 8 meV in the second, and that gain is counted. One that runs out of steps may have up to 50 meV left. The size correction (after Kumagai and Oba) uses a static permittivity of 5.9 to 7.6 by axis.", "Each charge's spin was chosen at a k-point that splits degenerate levels, and in PBEsol unless another came close there, so a higher one may be the true one. Only the nearest neighbours are listed, so longer bonds may be left out.", "In such a compound of V, HSE06's gap may be too wide as well as too narrow, and the levels' depths err with it.", "The remaining notes are on the crystal's structure and ground state.", "In a chromate or an alkali metal's vanadate, the gap in r²SCAN can be too wide, as four were by 15 to 23% in our tests."], "caution": "Some of these results are doubtful; see the notes after them.", "structure": {"cell": {"a": 6.595, "b": 5.872, "c": 8.77, "beta": 103.12}, "sites": [["K", "2e", 0.1865, 0.25, 0.0313], ["K", "2e", 0.2551, 0.25, 0.4996], ["K", "2e", 0.7194, 0.25, 0.223], ["V", "2e", 0.8019, 0.25, 0.709], ["O", "2e", 0.6891, 0.25, 0.5157], ["O", "4f", 0.0485, 0.5161, 0.2425], ["S", "2e", 0.5556, 0.25, 0.8475]], "relaxed_in": "r²SCAN", "starting_structure": "a calculated one from the Materials Project"}, "values": {"host_band_gap_eV": 4.34, "stable_charges": [1, 0, -1], "transition_levels": [{"charges": "+1/0", "above_valence_band_eV": 0.89, "below_conduction_band_eV": 3.44}, {"charges": "0/-1", "above_valence_band_eV": 2.27, "below_conduction_band_eV": 2.07}]}, "ground_state": {"method": "r²SCAN", "program": "our DFT code", "energy_above_hull_meV_per_atom": 0, "magnetic_order": "none"}, "notes_on_the_results": {"notes": ["VASP then ran HSE06 on three of the defect's structures and on the perfect cell, with the atoms held. Those are the states that were stable in r²SCAN or might become so, and the hybrid hasn't tested any other charge. The valence-band top is the perfect cell's highest level, moved by r²SCAN's step from its k-point to the true top, and the gap of 4.3 eV is HSE06's by our DFT code.", "As the Fermi level rises through the gap, the defect's charge goes from +1 to 0, then −1. (+1/0) lies 0.89 eV above the valence-band top and 3.44 eV below the conduction-band bottom. (0/−1) lies 2.27 eV above the valence-band top and 2.07 eV below the conduction-band bottom.", "Counting from the valence-band top, the study from r²SCAN's energies, in the same gap, has (+1/0) at 0.74 eV; (0/−1) at 2.21 eV.", "At a charge of −1, it has 1 V at 1.73 Å and 2 K at 3.04 to 3.22 Å, where S had 1 V at 2.24 Å and 2 K at 3.22 Å. At a charge of 0, with one unpaired electron and 67% of the atoms' spin on one N, it has 1 V at 1.84 Å and 2 K at 3.14 to 3.23 Å, where S had 1 V at 2.24 Å and 2 K at 3.22 Å. At a charge of +1, with two unpaired electrons and 68% of the atoms' spin on one N, it has 1 V at 1.96 Å and 2 K at 3.33 Å, where S had 1 V at 2.24 Å and 2 K at 3.22 Å.", "At a charge of −1, HSE06 leaves a force of 0.7 eV/Å, net of any in the perfect cell, on an atom, so that state might gain up to some tenths of an eV by relaxing."], "on_the_method": {"known_error": "Only two deep acceptors' levels were checked, which were 0.06 and 0.13 eV deeper than measured."}}, "run_times": {"this_property": ["Our DFT code, r²SCAN single point (16 atoms, 36 k-points): 10 s on 4 vCPUs (Intel Xeon).", "Our DFT code, HSE06 single point with band energies (16 atoms, 18 k-points, bands at 3 k-points): 74 s on 16 vCPUs (AMD EPYC).", "Our DFT code, r²SCAN single point with band energies (16 atoms, 75 k-points, bands at 4 k-points): 15 s on 4 vCPUs (Intel Xeon).", "Our DFT code, r²SCAN DFPT Γ-point phonons, permittivity and Born charges with their ground state (16 atoms, 36 k-points, further k-points of its own for the field's response): 24 s on 16 vCPUs (AMD EPYC).", "pydefect, finite-size charge corrections, 11 runs: 2 to 3 s each on 4 vCPUs, summing to 25 s.", "Its runs, timed or not, include those on the perfect crystal, and the semilocal search for the defect's structures."]}}